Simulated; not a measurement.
{"step": "TiNI3* → TiI3* + N*", "face": "TiN(100)", "about": "Part of a network of reactions for the thermal atomic layer deposition of TiN on itself. The slab was cut from the crystal at rev-vdW-DF2's lattice (a = 4.230 Å), and is 6.4 Å thick, with its lowest 50% of atoms held and N and Ti outermost. In rev-vdW-DF2 it had the lowest surface energy of 6 endings with the film's own formula, of 6 low-index faces that aren't polar, each in its smallest cell. In rev-vdW-DF2's tests of this slab with Cl, CO and an adatom, a finer k-mesh than the energies' moved an energy of adsorption by up to 0.03 eV (1.4%), a wider cell (where the site was the same) by 0.010 eV (0.5%), and more held layers by 0.12 eV (6.2%), where the percentages are of those energies' mean size. Its low work function can bring the program's warning of density in the vacuum, but 7.5 Å more vacuum moved the energies of NH₃, NH₂ and Br by under 0.001 eV (0.1% of their binding). Vibrations are taken on a rigid slab, so by the reduced mass the stretch of a bond to one of its N, other than H's, can be a quarter or more too low.", "method": "Plane-wave PAW DFT in our DFT code. rev-vdW-DF2 made the structures and vibrations, from starts that learned potentials proposed, and r²SCAN+rVV10, optB88-vdW and RPBE are single points on those structures. optB88-vdW is close kin to rev-vdW-DF2, so their agreement shows little, and RPBE has no dispersion, so it binds large fragments too weakly. A star marks what is adsorbed. Each fragment is alone in its cell on a clean face, where a film that grows is crowded and rough. Energies are electronic, with no zero-point energy unless they say so. The slab is Ti48N48, with its lowest 48 atoms held, in a cell of 1.07 nm² by 22.5 Å, with a dipole correction. Its k-mesh is 2×2 shifted for structures and 3×3 for energies, which are extrapolated from a Gaussian smearing of 0.2 eV. Each energy had a search for lower electronic states. rev-vdW-DF2's also tested for a magnet, and the other methods have spin only where it found one. Wavenumbers are with the slab held still, so by the reduced mass the stretch of a bond to one of its atoms is too low, by up to about half where that atom is much the lighter. Reactants and products are each at their lowest found, and apart, from runs that aren't among those timed here. Atoms count as bonded within 1.22 times the sum of their covalent radii plus 0.1 Å, and hollows of different stacking aren't told apart.", "search": "The learned potential PET-MAD began 18 scans and 40 guesses with the bonds half made, and refined the lowest, which it also tried at 24 other places. Another learned potential climbed from 32 copies of the lowest tops. DFT tried 4 of the lowest paths, and a lower one may exist. Moves between sites and conformers are taken to be faster than the step. One calculator jumped between all these structures, which is the likely cause of any warning on its trajectory's energy.", "known_errors": ["Against 15 barriers of small molecules on Ru, Rh, Ir and NiAl, derived from measurements (three are those of functionals that match molecular beams, one of them RPBE), the mean absolute error was 0.41 eV (46% of the mean size) in rev-vdW-DF2, 0.50 (55%) in r²SCAN+rVV10, 0.35 (39%) in optB88-vdW and 0.16 (18%) in RPBE. On average rev-vdW-DF2 put the 7 from the gas 0.56 eV (77%) too low, the 5 splittings on the surface 0.29 eV (31%) too low and the 3 recombinations 0.28 eV (22%) too high. In rev-vdW-DF2, 29 differences between them of over 0.2 eV (0.87 on average) were 58% off, and 86% had the right sign. So rev-vdW-DF2 missed our pass mark (0.2 eV and 25%, with differences under 50% off and 85% right in sign). RPBE met it. Trends between faces are barely tested. No measured case had a halogen, a precursor or a large ligand, or was on Mo or a silicide.", "In all 26 whole reactions that were checked against tabulated enthalpies (of metal halides, carbonyls and RuO₄), all four methods put the way from the gaseous precursor to the film too far uphill, by a mean 1.6 to 1.9 eV a molecule (47% to 57% of the mean size). Their spread doesn't show this error, and how it's shared among the steps is unknown.", "A random 162 steps were searched again on PET-MAD alone, about three times as hard and from another seed. In rev-vdW-DF2 its top was over 0.1 eV lower (about 14% of a typical barrier) in 24, and that much higher in 11. Only 10 of the lower ones were converged saddles that lead to the products, and those were at most 0.5 eV lower.", "As a test of the program alone, VASP made r²SCAN+rVV10 single points on the same structures for 1099 steps of smaller fragments without spin. Its barriers differed from our DFT code's by a mean 0.004 eV (0.6% of their mean size), and by at most 0.03."], "outcome": "The top is a saddle that was converged on DFT's forces, with a negative curvature along its mode. DFT relaxations from its two sides gave the structures before and after it. Those could stop at 0.05 eV/Å, so either may be a shelf and no true minimum.", "top_above_the_reactants_eV": {"rev-vdW-DF2": 2.98, "r²SCAN+rVV10": 3.24, "optB88-vdW": 3.09, "RPBE": 3.03, "range": "0.26 eV, 8% of their mean size (0.26 eV without RPBE)"}, "reaction_energy_eV": {"rev-vdW-DF2": 2.48, "r²SCAN+rVV10": 2.62, "optB88-vdW": 2.59, "RPBE": 2.46, "range": "0.16 eV, 6% of their mean size (0.14 eV without RPBE)", "signs": "agree"}, "rates": {"about": "By transition-state theory, at kT/h over the highest in free energy of the top and the two sides, with no tunnelling, diffusion or count of equivalent paths. Where two fragments meet, a constant is per site, and is to be multiplied by both coverages. The adsorbate's atoms vibrate harmonically on a rigid slab, with imaginary modes and those under 50 cm⁻¹ raised to that, which understates the entropy of what is loosely bound.", "°C": [200, 300, 400], "forward": {"rev-vdW-DF2_zero_point_change_to_the_top_eV": -0.04, "rev-vdW-DF2_prefactor_over_the_top_at_300_°C_per_s": "2.6e+13", "log10_rate_constant_per_s": {"rev-vdW-DF2": [-18.0, -12.5, -8.6], "r²SCAN+rVV10": [-20.7, -14.7, -10.5], "optB88-vdW": [-19.2, -13.5, -9.4], "RPBE": [-18.5, -12.9, -8.9], "range": [2.7, 2.2, 1.9], "range_without_RPBE": [2.7, 2.2, 1.9]}}, "backward": {"rev-vdW-DF2_zero_point_change_to_the_top_eV": -0.02, "rev-vdW-DF2_prefactor_over_the_top_at_300_°C_per_s": "8.7e+12", "log10_rate_constant_per_s": {"rev-vdW-DF2": [7.8, 8.7, 9.4], "r²SCAN+rVV10": [6.5, 7.7, 8.5], "optB88-vdW": [7.8, 8.7, 9.4], "RPBE": [7.1, 8.2, 8.9], "range": [1.3, 1.0, 0.9], "range_without_RPBE": [1.3, 1.0, 0.9]}}}, "in_rev-vdW-DF2": {"apart": {"TiNI3*": "Ti to 1 N and 4 Ti; I to 1 Ti (×3); N to 1 Ti", "TiI3*": "Ti to 1 N and 4 Ti; I to 1 Ti (×3)", "N*": "N to 1 N and 2 Ti"}, "along_the_path": {"before": {"eV_against_the_top_on_the_structures_mesh": -0.67, "parting_Ti1–N5_Å": 2.12, "bonded": "Ti to 1 N and 2 Ti; I to 1 Ti (×2); N to 1 N and 2 Ti"}, "top": {"eV_against_the_top_on_the_structures_mesh": 0.0, "parting_Ti1–N5_Å": 3.38, "bonded": "Ti to 1 N and 4 Ti; I to 1 Ti (×3); N to 1 N and 3 Ti"}, "after": {"eV_against_the_top_on_the_structures_mesh": -0.29, "parting_Ti1–N5_Å": 3.91, "bonded": "Ti to 1 N and 4 Ti; I to 1 Ti (×3); N to 1 N and 2 Ti"}}, "at_the_top": {"bonds_to_the_slab_Å": {"Ti1–N(s)": [1.97], "Ti1–Ti(s)": [2.9, 3.03, 3.08, 3.28], "I2–Ti(s)": [3.03], "I3–Ti(s)": [3.0], "I4–Ti(s)": [3.16], "N5–N(s)": [1.36], "N5–Ti(s)": [2.05, 2.43, 2.59]}, "own_bonds_Å": {"Ti1–I2": 2.68, "Ti1–I3": 2.67, "Ti1–I4": 2.66}, "bader_charge_e": -0.91, "bader_charges_e": {"Ti1": 1.41, "I2": -0.55, "I3": -0.52, "I4": -0.55, "N5": -0.71}, "work_function_eV": {"clean": 3.17, "with_it": 4.31}, "d_band_centre_of_the_bonded_atoms_when_clean_eV": 0.79, "moment_of_the_cell_μB": 0.44, "largest_move_of_a_slab_atom_Å": 0.23, "wavenumbers_cm-1": "140i 26 33 39 45 54 67 71 76 116 229 267 296 356 761", "structure_Å": "Ti1 0.00 0.00 2.07; I2 -1.32 2.17 2.92; I3 2.40 0.83 2.90; I4 -0.71 -2.37 3.05; N5 2.44 -2.13 1.11; Ti(s) -0.71 2.12 -0.05; Ti(s) 1.90 0.58 -0.05; Ti(s) -2.39 -0.44 -0.13; Ti(s) 0.10 -2.21 0.00; N(s) -0.20 -0.03 0.11; Ti(s) 4.37 -1.29 -0.09; Ti(s) 2.68 -3.79 -0.08; N(s) 2.24 -1.64 -0.14"}}, "run_times": ["a search for a fragment's poses with the learned potential PET-MAD (101 atoms): 581 s on 16 vCPUs (AMD EPYC).", "a search for a step's saddles with the learned potential PET-MAD (101 atoms): 305 s on 16 vCPUs (Intel Xeon).", "rev-vdW-DF2 search for a saddle and its ends in our DFT code, with the learned potential PET-MAD choosing the steps, 2 runs (101 atoms): 2,519 to 3,132 s each on 16 vCPUs (Intel Xeon).", "rev-vdW-DF2 relaxation of a slab in our DFT code (96 atoms): 72 s on 16 vCPUs (Intel Xeon).", "rev-vdW-DF2 single point on a slab in our DFT code, with a search for lower electronic states, 2 runs (96 atoms): 50 to 317 s each on 16 vCPUs (AMD EPYC, Intel Xeon).", "r²SCAN+rVV10 single point on a slab in our DFT code, with a search for lower electronic states (96 atoms): 131 s on 16 vCPUs (AMD EPYC).", "optB88-vdW single point on a slab in our DFT code, with a search for lower electronic states (96 atoms): 105 s on 16 vCPUs (Intel Xeon).", "RPBE single point on a slab in our DFT code, with a search for lower electronic states (96 atoms): 47 s on 16 vCPUs (Intel Xeon).", "searches for saddles and their ends with a learned potential, and not DFT (101 atoms): 14 s on one shared H100.", "rev-vdW-DF2 single point on a slab in our DFT code, with a search for lower electronic states (101 atoms): 615 s on 32 vCPUs (Intel Xeon).", "r²SCAN+rVV10 single point on a slab in our DFT code, with a search for lower electronic states (101 atoms): 193 s on 32 vCPUs (AMD EPYC).", "optB88-vdW single point on a slab in our DFT code, with a search for lower electronic states (101 atoms): 225 s on 32 vCPUs (Intel Xeon).", "RPBE single point on a slab in our DFT code, with a search for lower electronic states (101 atoms): 261 s on 32 vCPUs (Intel Xeon).", "rev-vdW-DF2 force constants of an adsorbate by finite differences in our DFT code (101 atoms): 2,121 s on 16 vCPUs (Intel Xeon)."]}